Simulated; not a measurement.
{"formula": "Co(OH)F", "space_group": "R3m", "property": "effective masses", "method": {"name": "r²SCAN+U+rVV10 without spin–orbit coupling or phonons, as the bare bands' conductivity masses, averaged over each edge's carriers at 300 K", "program": "The DFT code and BoltzTraP2 26.3.1"}, "notes": ["A carrier's mass is the harmonic mean over directions.", "The distance to the next band is the least at one k-point, among the states within 0.1 eV of the edge.", "The moments are held in their order, which a real crystal may have lost at 300 K. Another order, even of nearly the same energy, can halve or double a heavy mass.", "Values are capped at 50 mₑ. A heavier mass is only rough, and the interpolation's noise can make it far too light.", "These masses can depend strongly on the U, and with the same U two codes differed by a quarter in one of our tests. Real carriers in such a crystal may hop as small polarons, which are left out.", "The remaining notes are on the crystal's structure and ground state.", "In our tests on oxides, the gap in r²SCAN with a U missed measured ones by 0.5 eV on average, and was about as often too wide as too narrow.", "r²SCAN+U+rVV10 can choose the wrong magnetic order, or give one to a crystal that really has none."], "caution": "Some of these results are doubtful; see the notes after them.", "structure": {"cell": {"a": 3.162, "c": 14.069}, "sites": [["Co", "3a", 0, 0, 0], ["O", "3a", 0, 0, 0.396], ["H", "3a", 0, 0, 0.4654], ["F", "3a", 0, 0, 0.5861]], "relaxed_in": "r²SCAN+U+rVV10 (U = 2.3 eV on Co)", "starting_structure": "a calculated one from the Alexandria database"}, "values": {"electron_mass_mₑ": 0.78, "electron_masses_by_direction_mₑ": {"in the ab plane": 0.72, "along c": 0.97}, "electron_density_of_states_mass_mₑ": 0.73, "effective_density_of_conduction_states_at_300_K_per_cm3": 1.6e+19, "distance_to_the_next_conduction_band_of_its_spin_eV": 0.56, "hole_mass_mₑ": 5.1, "hole_masses_by_direction_mₑ": {"in the ab plane": 3.4, "along c": "over 50"}, "hole_density_of_states_mass_mₑ": 14, "effective_density_of_valence_states_at_300_K_per_cm3": 1.4e+21, "distance_to_the_next_valence_band_of_its_spin_eV": 0.0}, "ground_state": {"method": "r²SCAN+U+rVV10", "program": "dft", "energy_above_hull_meV_per_atom": 12, "magnetic_order": "antiferromagnetic", "kind_of_order_is_decided_in_this_method": false}, "notes_on_the_results": {"notes": ["Holes: 3.39 mₑ in the ab plane and 25000 along c, with a harmonic mean of 5.09. Their density-of-states mass, with all bands and valleys, is 14.4 mₑ. At the edge's own wavevector, the next band of its spin lies 0.34 eV lower. Among the states within 0.1 eV of the edge, that vertical distance falls to zero.", "HSE06 puts a band edge in another valley, so the masses may differ from these.", "The magnetic cell is twice as large as the crystal's primitive cell. That folds the bands, so the next band can be the same one, brought from another wavevector.", "The remaining notes are on the crystal's structure and ground state.", "The crystal lies 12 meV per atom above another structure of this formula, one from our own calculations in space group Pmn2_1.", "The magnetic order is undecided, since the lowest states are too close to rank with confidence.", "The gap depends on the order: in r²SCAN+U+rVV10 and on the same k-points, another state, with a net moment of 3.0 μB per formula unit, has a gap that is 0.07 eV narrower."], "on_the_method": {"known_error": "We have no test on magnets or on bands as narrow as its holes', whose masses depend strongly on the functional and the U, and whose real carriers often hop as small polarons."}}, "run_times": {"this_property": ["r²SCAN+U+rVV10 single point with band energies, 5 runs (8 atoms, 675 k-points, spin-polarised): from 7 s (bands at 88 k-points) to 23 s (bands at 320 k-points) on 16 vCPUs (Intel Xeon), summing to 71 s.", "r²SCAN+U+rVV10 single point with band energies (8 atoms, 675 k-points, bands at 1 k-point, spin-polarised): 14 s on 4 vCPUs (Intel Xeon).", "BoltzTraP2, band interpolation and Boltzmann transport (8 atoms, 8 bands, 435 irreducible k-points): 14 s on 4 vCPUs (Intel Xeon).", "Together these used 21 vCPU-minutes."]}}